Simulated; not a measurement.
{"guest": "C", "face": "CoSi(100)", "about": "C in place of Co, from the face inwards. That bears on whether it gathers at the face of a growing film of CoSi, or is buried in it. The face was cut from the crystal with a = 4.42 Å, with Co and Si outermost. In r²SCAN+rVV10 a thinner clean slab has a lower magnetic state, which isn't used.", "method": "Plane-wave PAW DFT in VASP 6.6.1, with its usual datasets at 450 eV. rev-vdW-DF2 made the structures, from the proposals of the learned potential PET-MAD. RPBE, BEEF-vdW and r²SCAN+rVV10 are single points on those, with all lengths scaled to each one's own lattice. The face is an ideal one, in a small cell with no other defect, and energies are electronic unless they say otherwise. The slab is Co40Si40, 9.7 Å thick with its lowest 24 atoms held, in a cell of 0.78 nm² by 23.3 Å. Its k-mesh is 3×3 for structures and 4×4 shifted for energies, which are extrapolated from a Gaussian smearing of 0.2 eV, and have a dipole correction. The slab's runs have no spin, and each state was tested for a magnet from one start in rev-vdW-DF2. Against rev-vdW-DF2's, lengths are +0.9% in RPBE, +0.3% in BEEF-vdW, -0.9% in r²SCAN+rVV10. The guest is counted from CH4 less 2 H2, in the gas, and the atom that it replaces from ferromagnetic solid Co, which needn't be in equilibrium with this compound.", "search": "One Co atom was replaced in each of 4 of its planes. At each site, PET-MAD relaxed 32 starts up to 1.5 Å off the site, and DFT the lowest one or two that stayed within 2.4 Å of it and left the other atoms on theirs. Any structure in which whole planes of the film had slid was set aside, even if lower, since these values are for the unfaulted film. The guest may be lower between the atoms, on top of the face, or where a neighbour has filled the site, none of which is sought here, and nor is any barrier.", "known_errors": ["Our check against measurements, mostly quoted ones, had only lone atoms in pure metals, with no halogen and only two on a lattice site. It added the interstitials' zero-point energies. For the deepest H's energy against the enthalpy of solution in the bulk, in 14 cases (H), rev-vdW-DF2 was off by a mean 0.11 eV (24% of their mean size), and by 21% in the changes between them, which met our mark. The first figure is 42% in RPBE, 52% in BEEF-vdW and 23% in r²SCAN+rVV10. For the face's state against the deepest, beside the enthalpy of segregation, in 15 cases (C, S, Si and H), rev-vdW-DF2 was off by a mean 0.29 eV (23% of their mean size), and by 56% in the changes between them, which missed our mark. The first figure is 25% in RPBE, 25% in BEEF-vdW and 30% in r²SCAN+rVV10. Those on a lattice site were off by 0.70 eV (50%) and 0.75 eV (79%), against measurements that we had marked beforehand as weak.", "In random samples, the differences between a case's states and tops moved by a mean 0.01 eV (1% of their mean size) and at most 0.10 eV, in 174 cases, with two more k-points each way in rev-vdW-DF2. Lone atoms' formation energies then moved by a mean 0.01 eV (1% of their mean size) and at most 0.14 eV, in 171 cases. The Bader charges' grid wasn't tested.", "Our DFT code, a second code with its own datasets, differed on the energies between states and tops by a mean 0.02 eV (1% of their mean size) and at most 0.14 eV, in 122 cases, and in r²SCAN+rVV10 by a mean 0.02 eV (1% of their mean size) and at most 0.15 eV, in 122 cases. It didn't repeat the formation energies.", "On lattice sites, a larger slab moved those differences in rev-vdW-DF2 by a mean 0.11 eV (13% of their mean size) and at most 0.53 eV, in 18 cases, and the formation energies by a mean 0.09 eV (5% of their mean size) and at most 0.59 eV, in 20 cases.", "Between the atoms, a larger slab moved those differences in rev-vdW-DF2 by a mean 0.08 eV (4% of their mean size) and at most 0.37 eV, in 9 cases, and the formation energies by a mean 0.05 eV (4% of their mean size) and at most 0.20 eV, in 9 cases.", "With three times the starts, on the same potential, 1 of 119 states and 1 of 15 tops were new or over 0.05 eV lower."], "sites": [{"site_under_the_outermost_atoms_Å": 0.1, "the_guest_lies": "beside or over the vacancy, rather than in it", "formation_energy_eV": {"rev-vdW-DF2": 3.37, "RPBE": 3.83, "BEEF-vdW": 3.6, "r²SCAN+rVV10": 3.56, "range": "0.46 eV, 13% of their mean size", "signs": "agree"}, "energy_over_that_at_4.3_Å_eV": {"rev-vdW-DF2": -2.07, "RPBE": -2.0, "BEEF-vdW": -2.09, "r²SCAN+rVV10": -2.24, "range": "0.24 eV, 11% of their mean size", "signs": "agree"}, "in_rev-vdW-DF2": {"move_off_the_site_Å": 2.03, "height_over_the_clean_face's_outermost_atoms_Å": -0.07, "nearest_neighbours_Å": {"Si": [1.77, 1.77], "Co": [1.94, 2.08]}, "bader_charge_e": -1.83, "largest_move_of_a_film_atom_Å": 0.67, "it_and_its_neighbours_Å": "C 0.00 0.00 -0.07; Si 0.72 -1.51 -0.65; Si -1.30 1.09 0.43; Co 1.52 0.90 -0.87; Co -0.73 -0.03 -2.02"}}, {"site_under_the_outermost_atoms_Å": 0.9, "the_guest_lies": "beside or over the vacancy, rather than in it", "formation_energy_eV": {"rev-vdW-DF2": 3.94, "RPBE": 4.3, "BEEF-vdW": 4.09, "r²SCAN+rVV10": 4.09, "range": "0.36 eV, 9% of their mean size", "signs": "agree"}, "energy_over_that_at_4.3_Å_eV": {"rev-vdW-DF2": -1.5, "RPBE": -1.53, "BEEF-vdW": -1.6, "r²SCAN+rVV10": -1.71, "range": "0.21 eV, 13% of their mean size", "signs": "agree"}, "in_rev-vdW-DF2": {"move_off_the_site_Å": 2.03, "height_over_the_clean_face's_outermost_atoms_Å": -0.05, "nearest_neighbours_Å": {"Si": [1.76, 1.76], "Co": [1.97, 2.09]}, "bader_charge_e": -1.88, "largest_move_of_a_film_atom_Å": 0.62, "it_and_its_neighbours_Å": "C 0.00 0.00 -0.05; Si -1.12 1.26 0.44; Si 0.76 -1.45 -0.70; Co -1.55 -1.21 -0.10; Co -0.61 0.14 -2.04"}}, {"site_under_the_outermost_atoms_Å": 3.0, "the_guest_lies": "beside or over the vacancy, rather than in it", "formation_energy_eV": {"rev-vdW-DF2": 4.48, "RPBE": 4.9, "BEEF-vdW": 4.74, "r²SCAN+rVV10": 4.6, "range": "0.42 eV, 9% of their mean size", "signs": "agree"}, "energy_over_that_at_4.3_Å_eV": {"rev-vdW-DF2": -0.97, "RPBE": -0.93, "BEEF-vdW": -0.95, "r²SCAN+rVV10": -1.2, "range": "0.27 eV, 27% of their mean size", "signs": "agree"}, "in_rev-vdW-DF2": {"move_off_the_site_Å": 1.93, "height_over_the_clean_face's_outermost_atoms_Å": -1.51, "nearest_neighbours_Å": {"Si": [1.9, 1.97, 2.03], "Co": [2.05, 2.16, 2.26, 2.27]}, "bader_charge_e": -1.8, "largest_move_of_a_film_atom_Å": 0.93, "it_and_its_neighbours_Å": "C 0.00 0.00 -1.51; Si -0.66 -0.10 0.27; Si 0.36 1.23 -3.00; Si 1.65 -0.90 -2.28; Co 1.56 0.01 -0.17; Co -1.76 1.10 -2.10; Co 0.26 -2.17 -0.95; Co 0.32 2.16 -0.86"}}, {"site_under_the_outermost_atoms_Å": 4.3, "the_guest_lies": "beside or over the vacancy, rather than in it", "formation_energy_eV": {"rev-vdW-DF2": 5.44, "RPBE": 5.83, "BEEF-vdW": 5.69, "r²SCAN+rVV10": 5.8, "range": "0.39 eV, 7% of their mean size", "signs": "agree"}, "in_rev-vdW-DF2": {"move_off_the_site_Å": 1.17, "height_over_the_clean_face's_outermost_atoms_Å": -3.83, "nearest_neighbours_Å": {"Co": [1.88, 2.04], "Si": [1.91, 2.03, 2.03]}, "bader_charge_e": -1.82, "largest_move_of_a_film_atom_Å": 0.33, "it_and_its_neighbours_Å": "C 0.00 0.00 -3.83; Co 1.39 -0.78 -2.81; Si 1.28 0.20 -5.22; Si -0.15 -1.96 -4.35; Si -1.02 -0.69 -2.20; Co -0.06 1.37 -2.32"}}], "doubts": ["Some of these results are doubtful; see the notes after them."], "notes_on_the_results": {"doubts": ["The clean slab may be a magnet, as its test with spin gave no usable energy.", "The state at 3.0 Å isn't the lowest that was found. A structure with the guest over 2.4 Å from the site lies 0.41 eV lower, in rev-vdW-DF2 on the structures' mesh, and such structures weren't sought for themselves.", "The state at 4.3 Å may be a magnet, as its test with spin gave no usable energy."]}, "run_times": ["rev-vdW-DF2 single points on a crystal at several volumes in VASP, 2 runs (2 to 8 atoms): 432 to 525 s each on 16 vCPUs (AMD EPYC).", "RPBE single points on a crystal at several volumes in VASP, 2 runs (2 to 8 atoms): 76 to 93 s each on 16 vCPUs (AMD EPYC).", "BEEF-vdW single points on a crystal at several volumes in VASP, 2 runs (2 to 8 atoms): 399 to 598 s each on 16 vCPUs (AMD EPYC).", "r²SCAN+rVV10 single points on a crystal at several volumes in VASP, 2 runs (2 to 8 atoms): 214 to 354 s each on 16 vCPUs (AMD EPYC).", "a search with the learned potential PET-MAD, 5 runs (80 atoms): 67 to 114 s each on 16 vCPUs (AMD EPYC, Intel Xeon).", "rev-vdW-DF2 relaxation of a slab in VASP, with the learned potential PET-MAD choosing the steps, 10 runs (80 atoms): 797 to 1,532 s each on 16 vCPUs (AMD EPYC, Intel Xeon).", "rev-vdW-DF2 single point on a slab in VASP, with Bader's charges by critic2, 7 runs (80 atoms): 575 to 1,564 s each on 16 vCPUs (AMD EPYC, Intel Xeon).", "RPBE, BEEF-vdW and r²SCAN+rVV10 single points on a slab in VASP, 5 runs (80 atoms): 2,099 to 4,449 s each on 16 vCPUs (AMD EPYC).", "rev-vdW-DF2 test for spin in VASP, 5 runs (80 atoms): 3,518 to 10,518 s each on 16 vCPUs (AMD EPYC).", "rev-vdW-DF2 relaxation of a molecule, and its single points in four functionals, in VASP, 2 runs (2 to 5 atoms): 132 to 153 s each on 16 vCPUs (AMD EPYC)."]}